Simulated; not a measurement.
{"formula": "K2PdBr4", "space_group": "P4/mmm", "property": "dielectric response", "method": {"name": "r²SCAN perturbation theory for the field, and r²SCAN+rVV10 finite displacements for the vibrations, at 0 K", "program": "dft", "known_error": "In our tests against measurements, in r²SCAN, electronic permittivities under 5, in transition metals' compounds, were typically 10% off (4 crystals), and static ones under 20 were 4% off (85, mostly measured at room temperature)."}, "notes": ["In our tests on crystals that have gaps under 1.5 eV and no Pb or Bi, the electronic permittivity was up to 40% off.", "The indices and the reflectance, at normal incidence, hold well below the gap and above the vibrations, and the polarisability is by Clausius and Mossotti's relation. A single permittivity is a mean over directions, and the single index and the reflectance follow from the mean electronic permittivity. The principal indices are listed lowest first, and the birefringence is their spread.", "Tensors have x along a and y in the plane of a and b, and a Born tensor is that of the atom at its site's listed position, with a row for each direction of the field.", "The listed frequencies are harmonic, at Γ and transverse, with each degenerate set given once. Stability away from Γ wasn't calculated.", "The remaining notes are on the crystal's structure and ground state.", "In our tests on compounds of Rh, Ir, Pd, Pt or Au with oxygen or a halogen, the gap in r²SCAN+rVV10 was typically 30 to 50% narrower than HSE06's, which may itself be too wide."], "caution": "Some of these results are doubtful; see the notes after them.", "structure": {"cell": {"a": 7.362, "c": 4.205}, "sites": [["K", "2e", 0, 0.5, 0.5], ["Pd", "1a", 0, 0, 0], ["Br", "4j", 0.2358, 0.2358, 0]], "relaxed_in": "r²SCAN+rVV10", "starting_structure": "a measured one from the Crystallography Open Database"}, "values": {"static_permittivity": 4.97, "electronic_permittivity": 3.07, "ionic_permittivity": 1.9, "refractive_index": 1.75, "principal_refractive_indices": [1.596, 1.823, 1.823], "birefringence": 0.227, "reflectance_below_the_gap": 0.075, "electronic_polarisability_Å3_per_formula_unit": 22.2, "static_permittivity_tensor": [[5.46, 0, 0], [0, 5.46, 0], [0, 0, 3.98]], "electronic_permittivity_tensor": [[3.32, 0, 0], [0, 3.32, 0], [0, 0, 2.55]], "born_charges_e": [{"site": "K", "mean": 1.16, "tensor": [[0.61, 0, 0], [0, 1.6, 0], [0, 0, 1.25]]}, {"site": "Pd", "mean": 0.63, "tensor": [[0.97, 0, 0], [0, 0.97, 0], [0, 0, -0.05]]}, {"site": "Br", "mean": -0.74, "tensor": [[-0.8, -0.38, 0], [-0.38, -0.8, 0], [0, 0, -0.61]]}], "infrared_active_frequencies_cm-1": [84, 98, 111, 130, 136, 250], "permittivity_that_each_adds": [0.94, 0.14, 0.2, 0.34, 0.21, 0.08], "other_optical_frequencies_cm-1": [54, 65, 68, 109, 128, 163, 187], "highest_polar_longitudinal_frequency_cm-1": 255}, "measured": ["The measured highest infrared-active phonon that isn't an LO mode is 254 cm⁻¹, by far-infrared spectroscopy (Adams and Morris, Nature, 1965).", "A measured frequency includes anharmonicity, which a harmonic one leaves out, and a mode that the measurement doesn't see can lie higher.", "Measured: highest zone-centre phonon 254 cm⁻¹ (powder, far-infrared spectrum).", "Measured: highest zone-centre phonon 260 cm⁻¹ (vibrational spectroscopy)."], "ground_state": {"method": "r²SCAN+rVV10", "program": "dft", "energy_above_hull_meV_per_atom": 0, "magnetic_order": "none"}, "notes_on_the_results": {"notes": ["The least direct gap is only 1.37 eV in r²SCAN+rVV10, whose gaps are usually too narrow, so the electronic permittivity and the figures that grow with it may be too large. In our tests r²SCAN's ε∞ was 7% above measurement in GaAs, but 29% in Cu₂O, whose band edge has d states.", "Of the 1.90 that the ions add to the mean permittivity, 0.94 comes from the vibration at 84 cm⁻¹ (kinetic energy 54% K, 34% Br and 13% Pd), 0.34 from that at 130 cm⁻¹ (53% K, 33% Br and 14% Pd) and 0.21 from that at 136 cm⁻¹ (66% Br and 33% K). The polar vibrations' mean frequency, weighted by what each adds and taken over inverse squares, is 98 cm⁻¹.", "The lowest optical vibration's kinetic energy is 100% Br, and the highest one's 65% Pd and 34% Br.", "The structure's symmetry forbids piezoelectricity."]}, "run_times": {"this_property": ["r²SCAN+rVV10 finite-difference Γ-point phonons with their ground state (7 atoms, 90 k-points): 21 s on 16 vCPUs (AMD EPYC).", "r²SCAN DFPT permittivity and Born charges with their ground state (7 atoms, 90 k-points, further k-points of its own for the field's response): 12 s on 16 vCPUs (AMD EPYC).", "Together these used 8.8 vCPU-minutes."]}}